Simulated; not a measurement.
{"formula": "FeSe", "space_group": "P4/nmm", "property": "relaxed structure and ground state", "method": {"name": "AM05", "program": "VASP 6.6.1", "in_general": "The crystal is relaxed with density functional theory in VASP, a plane-wave PAW code, using AM05, a GGA functional, with spin. DFT starts from a learned potential's guess (PET-MAD or PET-OMat) where that lies near the starting structure, and from the starting structure too where the guess goes far. A few collinear magnetic orders are tried wherever a moment survives, and the relaxation keeps the starting symmetry unless such an order lowers it. All this is at 0 K, for perfectly ordered crystals, without zero-point energy, spin–orbit coupling, a Hubbard U or long-range dispersion forces. VASP gives the energies, forces and stresses, and our own optimiser moves the atoms and the cell, with the stress corrected for the finite cutoff.", "caveats": ["The ground state's runs didn't search the filling of the open d or f shell, so a state of lower energy, perhaps with a gap, may have been missed."]}, "caution": "Some of these results are doubtful; see the notes after them.", "structure": {"origin_choice": 2, "cell": {"a": 3.61, "c": 9.609}, "sites": [["Fe", "2a", 0.75, 0.25, 0], ["Se", "2c", 0.25, 0.25, 0.1462]], "relaxed_in": "AM05", "starting_structure": "a measured one from the Crystallography Open Database", "before_relaxation": {"space_group": "P4/nmm", "origin_choice": 2, "cell": {"a": 3.774, "c": 5.522}, "sites": [["Fe", "2a", 0.75, 0.25, 0], ["Se", "2c", 0.25, 0.25, 0.2653]]}}, "values": {"volume_Å3_per_atom": 31.3, "density_g_per_cm3": 3.58, "formation_energy_eV_per_atom": -0.311, "band_gap_eV": 0.0, "magnetic_order": "antiferromagnetic", "net_spin_moment_μB_per_formula_unit": 0.0, "largest_atomic_spin_moment_μB": 0.95}, "measured": ["The calculation began from the structure of COD 4002152 (Greenfield et al., Chemistry of Materials, 2014, doi:10.1021/cm5041612)."], "notes_on_the_results": {"notes": ["Relaxed FeSe: space group P4/nmm, 4 atoms in the primitive cell, 31.30 Å³ per atom, 3.58 g/cm³", "Neighbours: Fe has 4 Se at 2.29 Å and 4 Fe at 2.55 Å [FeSe₄ tetrahedron, angles 104 to 112°]. Se has 4 Fe at 2.29 Å.", "The strongest bonds, judged by their lengths, form layers, and the shortest contact between those is Se–Se at 7.26 Å.", "DFT ends in this structure both from the starting structure and from a learned potential's guess.", "Formation energy: −0.311 eV per atom, from hcp Fe (space group P6_3/mmc, antiferromagnetic in AM05, unlike the real metal; AM05 puts this form 46 meV per atom lower than bcc Fe) and trigonal Se (space group P3_121).", "Magnetism: antiferromagnetic, with no net moment. Spins are opposed in half of the Fe–Fe pairs at 2.55 Å and in all at 3.61 Å. The spins form alternating (110) layers, 2.6 Å apart. The moments within atomic spheres, whose radii are about 0.4 of each atom's shortest bond and so grow with it, are Fe ±0.95 μB.", "This is the lowest state found from 25 collinear starts. On one structure from earlier in the search, far from the final one, rougher runs with fewer k-points give the states these energies in meV per Fe, by the share of Fe–Fe pairs that are opposed: this order (half at 2.55 Å and none at 6.38 Å), −25; half at 2.55 Å and all at 6.38 Å, −21; no moments, 0; all at 2.55 Å and all at 6.38 Å, +4.2. With each relaxed and with the full k-points, this state lies 24 meV per Fe below the state without moments.", "This order's structure is far from that of the state with which it's compared, and no relaxation from it ended with parallel spins, so their difference isn't counted as a coupling.", "This order strains the crystal by up to 0.6%, which is averaged out in the structure above.", "Band gap (AM05): none, as the valence and conduction bands overlap, by at least 0.27 eV. The density of states at the Fermi level, averaged over about 0.1 eV, is 0.27 per eV per atom."], "on_the_method": {"caveats": ["Its layers, chains or molecules are all but unbound in this functional, so its volume probably depends on where the relaxation stopped."]}}, "run_times": {"this_calculation": ["VASP, AM05 single point, 45 runs (light settings): from 12 s (4 atoms, 294 k-points) to 31 min (8 atoms, 98 k-points, spin-polarised) on 16 vCPUs, summing to 3.2 h.", "VASP, AM05 single point, 6 runs (16 atoms, spin-polarised, light settings): from 1.9 min (72 k-points) to 34 min (54 k-points) on 32 vCPUs, summing to 1.8 h.", "The learned potential PET-OMat, finite-difference Hessian to precondition DFT's relaxation, 31 runs: from 7 s (4 atoms) to 20 s (8 atoms) on 4 vCPUs, summing to 5.0 min.", "VASP, AM05 relaxation, 28 runs: from 4.2 min (4 atoms, 72 k-points, 6 steps) to 4.1 h (8 atoms, 72 k-points, spin-polarised, 7 steps) on 16 vCPUs, summing to 32 h.", "VASP, AM05 relaxation, unconverged (4 atoms, 256 k-points, spin-polarised, 26 steps): 72 min on 16 vCPUs (AMD EPYC).", "VASP, AM05 relaxation, with its SCF unconverged, 3 runs: from 12 min (4 atoms, 72 k-points) to 1.9 h (8 atoms, 98 k-points) on 16 vCPUs (AMD EPYC), summing to 2.9 h.", "VASP, check of an input that wasn't run, unfinished, 5 runs: 1 to 2 s each on 16 vCPUs, summing to 8 s.", "VASP, AM05 relaxation, unfinished (8 atoms, 180 k-points, spin-polarised): 6.0 h on 16 vCPUs (AMD EPYC).", "VASP, AM05 single point, with its SCF unconverged, 6 runs (spin-polarised, light settings): from 11 min (4 atoms, 196 k-points) to 34 min (8 atoms, 128 k-points) on 16 vCPUs, summing to 2.4 h.", "VASP, AM05 single point with band energies (8 atoms, 180 k-points, bands at 433 k-points, spin-polarised): 51 min on 16 vCPUs (AMD EPYC).", "Together these used 837 vCPU-hours."]}}